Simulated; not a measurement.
{"formula": "NiCr2Te2", "space_group": "Ibam", "property": "magnetic ground state among collinear orders", "method": {"name": "r²SCAN+rVV10", "program": "dft", "known_error": "On metals of V to Ni other than oxides and halides in our tests, it told rightly whether a magnet has a net moment or is an antiferromagnet in 82 of 96, made strong magnets' net moments 14% too large on average, and gave moments to 13 of 22 that have no magnetic order. Its competing phases and elements may have used any of our builds. Put on one zero, their energies agreed within 0.13 meV per atom in nine of ten, but about one magnetic run in fifty ended in another state."}, "notes": ["The moments are spins alone, and a site's is that within a sphere whose radius is about 0.4 of its atom's shortest bond.", "The values with spin–orbit coupling rest on a further run, with no atom moved and the spins started along c. All the others leave it out.", "Plain r²SCAN's moments in the antiferromagnetic metals that we tested were about right where the measured ones are large, but 1 to 2 μB too high where those are about 2 μB or less. Plain r²SCAN also gives moments, small or large, to many metals that have no magnetic order.", "r²SCAN's large moments on Cr made several metals' volumes over 5% too large in our tests.", "r²SCAN puts the magnetic metals Cr, Fe and Co too low in energy beside many of their compounds, so this crystal's energy above the hull may be too high."], "caution": "Some of these results are doubtful; see the notes after them.", "structure": {"cell": {"a": 6.252, "b": 13.348, "c": 4.919}, "sites": [["Ni", "4a", 0, 0, 0.25], ["Cr", "8j", 0.141, 0.4312, 0], ["Te", "8j", 0.2254, 0.1366, 0]], "relaxed_in": "r²SCAN+rVV10", "starting_structure": "a calculated one from the Alexandria database"}, "values": {"magnetic_order": "antiferromagnetic", "kind_of_order_is_decided_in_this_method": true, "net_moment_μB_per_formula_unit": 0.0, "site_moments_μB": {"Cr": [3.31, -3.31], "Te": [0.1, -0.1]}, "with_spin_orbit": {"sizes_of_spin_moments_μB": {"Cr": 3.32}}, "without_it_on_the_same_k_points": {"sizes_of_spin_moments_μB": {"Cr": 3.31}}, "list_of_orders_from_another_structure_or_filling": [{"order": "the ground state's order (spins opposed in all of the Cr–Cr pairs at 2.55 Å, none at 3.03 Å, all at 3.07 Å and none at 4.85 Å)", "energy_meV_per_magnetic_atom": -360}, {"order": "spins opposed in all of the Cr–Cr pairs at 2.55 Å, none at 3.03 Å, all at 3.07 Å and all at 4.85 Å", "energy_meV_per_magnetic_atom": -324}, {"order": "spins opposed in all of the Cr–Cr pairs at 2.55 Å, all at 3.03 Å, none at 3.07 Å and none at 4.85 Å", "energy_meV_per_magnetic_atom": -294}, {"order": "spins opposed in all of the Cr–Cr pairs at 2.55 Å, half at 3.03 Å, half at 3.07 Å and none at 4.85 Å", "energy_meV_per_magnetic_atom": -282}, {"order": "parallel spins", "energy_meV_per_magnetic_atom": 0}]}, "ground_state": {"method": "r²SCAN+rVV10", "program": "dft", "energy_above_hull_meV_per_atom": 116}, "notes_on_the_results": {"notes": ["By their coarse meshes of k-points, the list's energies can be several meV off.", "The runs in the list of orders had another structure, spin state or filling of the orbitals than the ground state, so their energies don't measure the coupling of its spins.", "Spins are opposed in all of the Cr–Cr pairs at 2.55 Å and in none at 3.03 Å.", "This is the lowest state found from 33 collinear starts. The list's distances and energies, per Cr, are from rougher runs with fewer k-points, on one structure close to the final one. With the two compared states relaxed and with the full k-points, this state lies 24 meV per Cr below parallel spins. The list leaves out further states, from −264 up.", "Parallel spins gain 364 meV per Cr when they are relaxed from the opposed order's symmetrised structure and larger moments. That shifts atoms by up to 1.06 Å, and the gain includes any tilts or other moves that come with it. The comparison of the orders is with that state.", "In its magnetic order, a distortion strains the crystal by up to 0.3%, which is averaged out in the structure that is given."]}}